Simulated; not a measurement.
{"formula": "Y4PdSeS2", "space_group": "P2/m", "property": "Bader charges", "method": {"name": "r²SCAN, with Bader's analysis of the density", "program": "our DFT code", "known_error": "In our tests on over 100 crystals, our DFT code's and VASP's mean charges of an element differed by 0.01 e in the median, and by about 0.3 e at most, in perchlorates, where our DFT code's match a calculation with all the electrons."}, "notes": ["Sites are numbered by element in the order of the structure's list, and are given only where an element's atoms differ by 0.05 e or more.", "A Bader charge is not an oxidation state: in a salt it's usually smaller, and in an alloy it also counts how the atoms share the space.", "Our own script averages the atoms' charges, and gives any maximum of the density on a bond between two like atoms of a non-metal or metalloid to those atoms.", "Electrons between the atoms, as in an electride, count as an atom's unless the density has a maximum there."], "structure": {"cell": {"a": 6.965, "b": 3.936, "c": 6.985, "beta": 108.92}, "sites": [["Y", "2m", 0.2427, 0, 0.7376], ["Y", "2n", 0.2448, 0.5, 0.2532], ["Pd", "1a", 0, 0, 0], ["Se", "1e", 0.5, 0.5, 0], ["S", "1f", 0, 0.5, 0.5], ["S", "1g", 0.5, 0, 0.5]], "relaxed_in": "r²SCAN", "starting_structure": "a calculated one from the Alexandria database"}, "values": {"mean_charges_e": {"Y": 1.74, "Pd": -2.01, "Se": -1.59, "S": -1.67}, "charges_of_unlike_sites_e": {"S1": -1.71, "S2": -1.64}, "mean_basin_volumes_Å3": {"Y": 15.6, "Pd": 32.3, "Se": 30.8, "S": 27.7}}, "ground_state": {"method": "r²SCAN", "program": "our DFT code", "energy_above_hull_meV_per_atom": 46, "magnetic_order": "none"}, "run_times": {"this_property": ["Our DFT code, r²SCAN single point with Bader charges (8 atoms, 480 k-points): 12 s on 16 vCPUs (AMD EPYC)."]}}